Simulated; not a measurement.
{"formula": "MgZn7O8", "space_group": "P3m1", "property": "surface energy and band edges", "of": {"face": "(2 1 -3 0)", "terminations": ["half a plane of Zn2O2, with half a plane of Zn2O2 at 0.35 Å, half a plane of Zn2O2 at 1.06 Å, MgO (out of MgZnO2) at 1.41 Å and Zn2O2 at 2.12 Å beneath it as cut", "ZnO (out of MgZnO2), with half a plane of Zn2O2 at 0.36 Å, half a plane of Zn2O2 at 1.06 Å, half a plane of Zn2O2 at 1.42 Å and MgZnO2 at 2.12 Å beneath it as cut"]}, "method": {"name": "r²SCAN on a slab, with HSE06 for the band edges that are marked so", "program": "dft", "known_error": "In our tests on ten faces, ionisation energies were on average 0.4 eV off in HSE06 and 0.8 in r²SCAN, and up to 1.1 and 1.7 too low (MgO), and seven faces' affinities 0.3 and 0.4 eV off on average, and up to 0.9 and 1.2; the surface energy is untested."}, "notes": ["The band edges are the crystal's own, and leave out the face's states in the gap, which either side may hold.", "The cut isn't flat, but goes round some atoms.", "The cut breaks 13.5 Zn–O (1.97 Å) bonds per nm², for the two new faces together.", "The slab's two sides differ, so its energy and stress are their means, and any pair of numbers is in the order of the terminations.", "The slab is bare and stoichiometric. A learned potential (PET-OMat) chose its cut and starting positions, from which r²SCAN relaxed it, with its middle held. A reconstruction may have been missed.", "The remaining notes are on the crystal's structure and ground state.", "The gap of an oxide of Zn, Cd, In or tetravalent Sn in r²SCAN is often half the real one."], "values": {"mean_surface_energy_J_per_m2": 1.23, "ionisation_energy_eV": [6.25, 6.23], "electron_affinity_eV": [4.71, 4.68], "ionisation_energy_hse06_eV": [7.07, 7.05], "electron_affinity_hse06_eV": [4.25, 4.23], "filled_surface_states_above_valence_top_eV": 0.16, "mean_tensile_surface_stress_averaged_over_directions_N_per_m": -0.9, "outer_atoms_move_out_from_slab_middle_A": [{"Zn": -0.27, "O": -0.01}, {"O": 0.03, "Zn": -0.24}]}, "structure": {"cell": {"a": 6.478, "c": 5.199}, "sites": [["Mg", "1a", 0, 0, 0], ["Zn", "1b", "1/3", "2/3", 0.4987], ["Zn", "3d", 0.5007, 0.4993, 0.998], ["Zn", "3d", 0.8332, 0.1668, 0.5005], ["O", "1a", 0, 0, 0.3792], ["O", "1b", "1/3", "2/3", 0.8799], ["O", "3d", 0.5001, 0.4999, 0.3796], ["O", "3d", 0.8342, 0.1658, 0.8809]], "relaxed_in": "r²SCAN", "starting_structure": "a calculated one from the Materials Project", "slab": {"atoms": 128, "thickness_A": 17.0, "surface_cell": {"a": 5.2, "b": 17.14, "gamma": 90.0}}}, "ground_state": {"method": "r²SCAN", "program": "dft", "energy_above_hull_meV_per_atom": 12, "magnetic_order": "none"}, "notes_on_the_results": {"notes": ["Another cut of this face gives 1.21 J/m², as the mean of its two sides."]}, "run_times": {"this_property": ["The learned potential PET-OMat, first guess at the structure, which DFT may not use (16 atoms): 9 s on 4 vCPUs (Intel Xeon).", "The learned potential PET-OMat, screening and relaxations of candidate slabs, 3 runs (at most 128 atoms): from 43 s (1 face) to 7.8 min (12 faces) on 16 vCPUs, summing to 9.6 min.", "r²SCAN single point, 18 runs (cell with vacuum): from 20 s (48 atoms, 16 k-points) to 1.8 min (128 atoms, 8 k-points) on 16 vCPUs (AMD EPYC), summing to 14 min.", "r²SCAN single point, 8 runs: from 14 s (16 atoms, 80 k-points) to 2.9 min (80 atoms, 8 k-points, cell with vacuum) on 4 vCPUs, summing to 5.5 min.", "r²SCAN relaxation in a fixed cell, 2 runs (32 atoms, 12 k-points, cell with vacuum, 4 steps): 28 to 46 s each on 4 vCPUs.", "r²SCAN relaxation in a fixed cell, 10 runs (cell with vacuum): from 27 s (48 atoms, 12 k-points, 5 steps) to 75 s (128 atoms, 4 k-points, 5 steps) on 16 vCPUs, summing to 8.2 min.", "r²SCAN single point with band energies, 6 runs (bands at 22 k-points, cell with vacuum): from 51 s (48 atoms, 16 k-points) to 4.8 min (128 atoms, 8 k-points) on 16 vCPUs (AMD EPYC), summing to 15 min.", "r²SCAN single point with band energies, 2 runs (16 atoms, bands at 1 k-point): 12 s (60 k-points) and 12 s (48 k-points) on 4 vCPUs (AMD EPYC).", "HSE06 single point (16 atoms, 60 k-points): 14 s on 16 vCPUs (AMD EPYC).", "HSE06 single point, 6 runs (cell with vacuum): from 2.9 min (32 atoms, 6 k-points) to 33 min (80 atoms, 3 k-points) on 16 vCPUs (AMD EPYC), summing to 1.9 h.", "Together these used 43 vCPU-hours.", "These runs were for 6 cuts of its faces together."]}}